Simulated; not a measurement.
{"formula": "Cd2OS", "space_group": "I-42d", "property": "Pockels effect", "method": {"name": "r²SCAN perturbation theory for χ⁽²⁾, the Raman tensors, the Born charges and the vibrations at Γ, in a clamped cell at 0 K and at low optical frequency", "program": "The DFT code, with our own scripts for combining those by Veithen, Gonze and Ghosez's formula", "known_error": "The error of these figures isn't known, since our tests against measurement counted no such run."}, "notes": ["The remaining notes are on the crystal's structure and ground state.", "The gap of an oxide of Zn, Cd, In or tetravalent Sn in r²SCAN is often half the real one."], "caution": "Some of these results are doubtful; see the notes after them.", "structure": {"cell": {"a": 5.477, "c": 10.806}, "sites": [["Cd", "8d", 0.1973, 0.25, 0.125], ["O", "4a", 0, 0, 0], ["S", "4b", 0, 0, 0.5]], "relaxed_in": "r²SCAN", "starting_structure": "a calculated one from the Alexandria database"}, "values": {"largest_r_pm_per_V": null, "largest_n3r_pm_per_V": null, "largest_n3r_over_the_permittivity_along_the_field_pm_per_V": null}, "ground_state": {"method": "r²SCAN", "program": "dft", "energy_above_hull_meV_per_atom": 72, "magnetic_order": "none"}, "notes_on_the_results": {"notes": ["This run failed a check, so its figures are only in these notes, as calculated, and aren't given as values. In r²SCAN the least direct gap is only 0.65 eV, under our limit of 0.7 eV, below which a response of third order depends strongly on the gap, and may not be converged.", "The electrons' response keeps r²SCAN's own gap, which is about 0.7 eV on its k-mesh, though a mesh can miss the band edges. The cell is clamped, as above its acoustic resonances, so the part that a piezoelectric strain adds is left out.", "r in pm/V, with its electrons' and its ions' parts in brackets, and x, y and z along a, b and c: r₄₁ = −1.39 (−2.18, +0.79), r₆₃ = −1.38 (−2.25, +0.87), and symmetry gives the rest.", "The largest coefficient for any polarisation of the light and direction of the field is 1.60 pm/V, for light polarised at θ = 55° from z and φ = 45° from x, and a field at θ = 55° from z and φ = 45° from x. The clamped permittivity along that field is 10.9.", "Of that coefficient, taken as positive, the electrons give +2.54 pm/V and the ions −0.94. The ions' largest parts come from the vibrations at 386 cm⁻¹ (−0.39 pm/V, with its kinetic energy 87% on O), 393 cm⁻¹ (−0.17 pm/V, with 88% on O) and 227 cm⁻¹ (−0.13 pm/V, with 79% on S and 19% on Cd).", "The electrons' refractive index n at low frequency is 2.454 for light polarised across c and 2.494 along it. A field E changes the refractive index n by −n³rE/2.", "The product n³r reaches 24.1 pm/V, for about the same light and field as r.", "The ratio of n³r to the clamped permittivity along the field reaches 2.21 pm/V, for about the same light and field as r."]}, "run_times": {"this_property": ["r²SCAN DFPT Raman tensors and χ⁽²⁾ with their ground state (8 atoms, 5×5×5 k-mesh, 8×8×8 k-mesh for the density and further k-points of its own for the field's response): 5.6 min on 16 vCPUs (AMD EPYC).", "r²SCAN DFPT Γ-point phonons, permittivity and Born charges with their ground state (8 atoms, 245 k-points, further k-points of its own for the field's response): 54 s on 16 vCPUs (AMD EPYC).", "Together these used 1.7 vCPU-hours."]}}